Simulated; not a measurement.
{"property": "XPS core-level shifts at a defect", "host": "bixbyite Sc₂O₃", "formula": "Sc2O3", "space_group": "Ia-3", "defect": "Zr on a site of Sc", "symbol": "Zr_Sc(-1)", "charge": -1, "series": ["Core-level shifts of Zr in bixbyite Sc₂O₃", "Core-level shifts of the host's atoms around a guest on a site of Sc in bixbyite Sc₂O₃"], "method": "Every value is calculated by DFT, and not measured, in the plane-wave PAW program VASP 6.6.1. The cell has 160 sites, on a lattice from r²SCAN in our DFT code, with one mean-value k-point, a cutoff of 410 eV and the PAW files O, Sc_sv and Zr_sv. The start is the lowest state of this charge in an earlier search of many sites, shapes and spins, in r²SCAN and HSE06. Its relaxation is in the meta-GGA r²SCAN, as a closed shell. That state's bonds, charges and core levels are used to choose at most three atoms, within 5.5 Å of the defect. On that structure, r²SCAN, the screened hybrid HSE06 and the GGA PBEsol give each one's binding energy as the difference of two total energies (ΔSCF), without and with a whole core hole. Its electron leaves the cell, the valence electrons relax, and the atoms and the other core electrons are held. The hole has no spin, and there is no spin–orbit coupling. Such an energy holds a constant of the PAW file, so only its shift is given, from a reference in the same supercell. Our own code aligns each cell with the perfect one by its far atoms' core levels, and takes out the potential of a charged defect's images, as Kumagai and Oba's point charges (Phys. Rev. B 89, 195205) in the crystal's calculated static permittivity. Bader charges are from critic2, with the smooth valence density summed in the whole density's basins, so they can differ from all-electron ones. The warm-ups start from neutral atoms' density, which in a charged cell draws a harmless warning from VASP's mixer (BRMIX).", "definitions": "A positive shift is to a higher binding energy. It's that between two peaks of one sample, with one Fermi level, in the limit of few defects. A defect that moves the Fermi level also moves all the peaks together, which isn't counted. A charged defect's own potential is counted, with no screening by free carriers or by a nearby defect of the other sign. The initial-state part is from the Kohn–Sham core level in the ground state, and the screening part is the rest, which is negative where the electrons screen the hole better than at the reference. The final state is the one that an SCF with a closed shell reached, and there are no satellites, widths or intensities. Few atoms lie beside a dilute defect, so a shift doesn't show that its peak could be seen. A small v is a vacancy.", "lab_check": "This method missed its lab check, whose mark was a mean miss of 25%. On 36 shifts of a host's atom with one or two known bonds changed, r²SCAN's mean miss was 0.63 eV, or 56% of the measured shifts' mean size (59% in HSE06 and 52% in PBEsol). Of the 34 that were measured at 0.3 eV or more, it gave 33 the right sign and 1 almost no shift, but it gave the smaller shift of Si–H in silicon the wrong sign. All are lines of O, C, Si, Ge or As, so no metal's line was checked, and none was measured at a lone defect in a bulk crystal. They are of the same bond at a surface, at an interface or in a film, where its strain, screening and charge differ. Our shift was too large in 13 of the 14 where our defect was charged (mostly O–H), and too small in 15 of the 22 where it was neutral. On 6 shifts between two forms of a guest, mostly in heavily doped or implanted samples, r²SCAN's mean miss was 2.55 eV (89%), with every sign right. Most of that miss is from two shifts in SiO₂ between forms of opposite charge, which it made about 2.5 times too large.", "known_error": "In our tests in r²SCAN, a cell about twice as large moved 35 shifts at 16 charged defects by a mean 0.02 eV (1.5% of their mean size) and at most 0.08, and 12 shifts at 6 neutral ones by a mean 0.04 eV (6%) and at most 0.15, at a deep defect in silicon. A cutoff of 600 eV with harder PAW files for the light elements moved 20 shifts by a mean 0.01 eV (0.7%). Like atoms' core levels in the perfect cells differ by up to 0.04 eV, and mostly by under 0.01, so a shift of under 0.1 eV means little. Searching 61 defects again, with three times the random moves, found a lower state at 7 of their 183 stable charges (4%).", "lines": [{"line": "Zr 3d", "atom": "Zr1", "which": "the defect's own Zr", "neighbours_in_r²SCAN": "6 O at 2.07 to 2.35 Å", "Bader_charge_in_r²SCAN_e": 2.0, "against": "the line of Zr_Sc(+1) in the same crystal", "shift_eV": {"r²SCAN": -1.92, "HSE06": -2.23, "PBEsol": -1.65}, "agreement_between_methods": "The three methods agree on the sign. They span 0.58 eV, or 30% of their mean size.", "parts_in_r²SCAN_eV": {"initial_state": -1.17, "screening": -0.75}, "alignment_and_images_included_in_r²SCAN_eV": -0.38, "reference_sites_in_r²SCAN": [{"neighbours": "6 O at 2.07 to 2.15 Å", "Bader_charge_e": 2.61}]}, {"line": "O 1s", "atom": "O7", "which": "the O whose bonds the defect changes most, or one of several such, which is on or near a site of its own, 2.4 Å from the nearest part of the defect", "neighbours_in_r²SCAN": "3 Sc at 2.08 to 2.16 Å and 1 Zr at 2.35 Å", "Bader_charge_in_r²SCAN_e": -1.39, "against": "the line of O in the perfect crystal", "shift_eV": {"r²SCAN": -0.37, "HSE06": -0.41, "PBEsol": -0.34}, "agreement_between_methods": "The three methods agree on the sign. They span 0.07 eV, or 19% of their mean size.", "parts_in_r²SCAN_eV": {"initial_state": -0.24, "screening": -0.13}, "alignment_and_images_included_in_r²SCAN_eV": -0.11, "reference_sites_in_r²SCAN": [{"neighbours": "4 Sc at 2.08 to 2.16 Å", "Bader_charge_e": -1.38}]}, {"line": "Sc 2p", "atom": "Sc13", "which": "of the Sc at and around the defect, the one with the largest initial-state shift, which is on or near a site of its own, 3.4 Å from the nearest part of the defect", "neighbours_in_r²SCAN": "6 O at 2.06 to 2.36 Å", "Bader_charge_in_r²SCAN_e": 1.92, "against": "the line of Sc on the same kind of site in the perfect crystal", "shift_eV": {"r²SCAN": -1.88, "HSE06": -2.3, "PBEsol": -1.64}, "shift_from_the_mean_line_of_all_its_sites_eV": {"r²SCAN": -1.91, "HSE06": -2.33, "PBEsol": -1.66}, "agreement_between_methods": "The three methods agree on the sign. They span 0.66 eV, or 34% of their mean size.", "parts_in_r²SCAN_eV": {"initial_state": -0.78, "screening": -1.1}, "alignment_and_images_included_in_r²SCAN_eV": -0.1, "reference_sites_in_r²SCAN": [{"share": 0.25, "neighbours": "6 O at 2.12 Å", "Bader_charge_e": 2.08, "shift_from_the_mean_eV": 0.07}, {"is_this_atom's": true, "share": 0.75, "neighbours": "6 O at 2.08 to 2.16 Å", "Bader_charge_e": 2.07, "shift_from_the_mean_eV": -0.02}]}], "structure_in_r²SCAN": {"shape": "One Zr lies on a 6-fold site of Sc, with 6 O at 2.07 to 2.35 Å. The site of Sc that holds Zr is of kind 2 of 2, which has 6 O at 2.08 to 2.16 Å in the perfect crystal.", "largest_force_eV_per_Å": 0.02, "triplet_above_the_closed_shell_at_this_structure_and_k_point_eV": 0.66, "nearest_and_most_shifted_atoms": {"columns": "atom, x, y and z (Å from the defect's middle), Bader charge (e), and initial-state shift (eV; O 1s, Sc 2p and Zr 3d) from its own site in the perfect crystal, or for one of the defect's own atoms from its reference", "rows": ["Zr1 0.000 0.000 0.000 +2.00 -1.17", "O2 -0.888 -1.427 -1.213 -1.39 +0.06", "O3 1.383 -1.407 0.641 -1.38 -0.08", "O4 -1.476 0.961 1.128 -1.37 +0.00", "O5 1.274 1.233 1.238 -1.39 +0.07", "O6 -1.034 1.234 -1.529 -1.39 -0.03", "O7 1.674 0.781 -1.454 -1.39 -0.24", "Sc8 -0.231 2.233 2.311 +2.06 -0.16", "Sc9 -2.345 2.254 -0.201 +2.07 -0.30", "Sc10 2.648 -0.276 1.926 +2.06 -0.16", "Sc11 -2.338 -0.268 -2.317 +2.06 -0.15", "Sc12 -2.164 -0.388 2.558 +1.92 -0.78", "Sc13 0.413 -2.567 2.155 +1.92 -0.78", "Sc14 2.598 2.178 -0.193 +2.08 -0.06", "Sc15 0.502 2.169 -2.618 +2.07 -0.09", "Sc16 -2.220 -2.638 -0.076 +1.97 -0.55", "Sc17 2.658 -2.760 -0.186 +2.07 -0.38", "O18 -1.003 -1.884 3.490 -1.38 -0.37", "O19 1.665 -4.095 1.097 -1.39 -0.28", "O20 -3.606 1.277 3.351 -1.38 -0.39"]}, "references": {"Zr_Sc(+1)": "One Zr lies on a 6-fold site of Sc, with 6 O at 2.07 to 2.15 Å. The site of Sc that holds Zr is of kind 2 of 2, which has 6 O at 2.08 to 2.16 Å in the perfect crystal."}, "primitive_cell_Å": ["4.9169 4.9169 4.9169", "4.9169 -4.9169 -4.9169", "-4.9169 4.9169 -4.9169"], "supercell_matrix": [[1, 2, 1], [-2, -1, -1], [-1, 0, 1]], "nearest_image_Å": 13.9}, "run_times": ["r²SCAN relaxation in VASP, with core levels and a triplet's single point, 2 runs (160 atoms): 628 to 1,372 s each on 16 vCPUs (AMD EPYC).", "r²SCAN relaxation of the perfect cell in VASP, with core levels (160 atoms): 527 s on 16 vCPUs (AMD EPYC).", "r²SCAN single point in VASP, and its Bader charges in critic2, 3 runs (160 atoms): 238 to 498 s each on 16 vCPUs (AMD EPYC).", "r²SCAN single points without a core hole and with each, in VASP, from a semilocal warm-up, 4 runs (160 atoms): 513 to 2,167 s each on 16 vCPUs (AMD EPYC, Intel Xeon).", "HSE06 single point without a core hole, in VASP, from a semilocal warm-up, 3 runs (160 atoms): 1,832 to 2,988 s each on 16 vCPUs (AMD EPYC, Intel Xeon).", "HSE06 single point with a core hole, in VASP, from a semilocal warm-up, 7 runs (160 atoms): 1,684 to 3,597 s each on 16 vCPUs (AMD EPYC, Intel Xeon).", "PBEsol single points without a core hole and with each, in VASP, from a semilocal warm-up, 4 runs (160 atoms): 426 to 1,525 s each on 16 vCPUs (AMD EPYC, Intel Xeon).", "PBEsol single point without a core hole, in VASP, from a semilocal warm-up (160 atoms): 157 s on 16 vCPUs (AMD EPYC)."]}